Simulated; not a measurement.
{"formula": "BaBiSbO6", "space_group": "P-31c", "property": "point defect", "of": {"defect": "Sn on Bi's site"}, "method": {"name": "r²SCAN supercell at one k-point, searched from several starting structures in PBEsol, corrected for its size, and set against HSE06's band edges", "program": "VASP 6.6.1, with our DFT code for the band edges and the permittivity, and pydefect 0.10.1 for the correction", "known_error": "Twenty-four acceptors' levels were 0.26 eV from measured ones on average, and mostly too deep, and localised holes were up to 0.8 eV too deep; formation energies were 0.5 eV off for Schottky and Frenkel pairs, nearly all in halides, and a like calculation of neutral oxygen vacancies was 0.8 eV off."}, "notes": ["Charges from +1 to −1 were calculated, in a supercell of 54 atoms whose images lie 9.5 Å apart. There, at one mean-value k-point, away from Γ, VASP relaxed eleven defect structures with PBEsol, and then, with r²SCAN, the best at each charge that the defect held. A relaxation stops, often at its first step in the second functional, once it is predicted to gain under 4 meV more in the first or 8 meV in the second, and that gain is counted. One that runs out of steps may have up to 50 meV left. The size correction (after Kumagai and Oba) uses a static permittivity of 8.1 to 11.6 by axis.", "Only the nearest neighbours are listed, so longer bonds may be left out. In such a compound of Bi, HSE06's gap may be too wide as well as too narrow, and the levels' depths err with it. The edges' error also passes into the formation energies of charged states, and of those with a shallow or localised carrier.", "The remaining notes are on the crystal's structure and ground state.", "The gap in r²SCAN is typically 20 to 30% too narrow, by our tests."], "caution": "Some of these results are doubtful; see the notes after them.", "structure": {"cell": {"a": 5.469, "c": 11.574}, "sites": [["Ba", "2b", 0, 0, 0], ["Bi", "2c", "1/3", "2/3", 0.25], ["Sb", "2d", "2/3", "1/3", 0.25], ["O", "12i", 0.0149, 0.39, 0.6507]], "relaxed_in": "r²SCAN", "starting_structure": "a calculated one from the Alexandria database"}, "values": {"host_band_gap_eV": 3.36, "stable_charges": [0, -1], "further_charges_may_be_stable": true, "transition_levels": [{"charges": "0/-1", "above_valence_band_eV": 1.72, "below_conduction_band_eV": 1.64, "kind": "hole localised at the defect"}], "formation_energy_with_fermi_level_at_valence_band_top_eV": {"0": 1.22, "-1": 2.94}, "formation_energy_with_fermi_level_in_mid_gap_eV": 1.22, "growth_for_these_energies": {"chemical_potentials_from_elements_at_0_K_eV": {"Sn": -5.43, "Bi": -3.02}, "in_equilibrium_with": ["solid BaBi₂O₆ (structure by analogy)", "solid Bi₄O₇ from the Materials Project", "solid Ba₂Bi₂O₇ (structure by analogy)", "solid Bi₂Sn₂O₇ from OQMD"]}, "unpaired_electrons": {"0": 1, "-1": 0}, "capture_of_a_carrier": {"charge_before": 0, "captures": "electron", "zero_phonon_line_eV": 1.64, "relaxation_energy_eV": 1.36, "mean_phonon_energy_meV": 55, "huang_rhys_factor": 24.9, "classical_barrier_to_nonradiative_capture_eV": 0.01, "emission_peak_if_radiative_eV": null, "emission_width_at_300_K_eV": null}}, "ground_state": {"method": "r²SCAN", "program": "our DFT code", "energy_above_hull_meV_per_atom": 3, "magnetic_order": "none"}, "notes_on_the_results": {"notes": ["Aligned by the mean electrostatic potential, HSE06's valence-band top lies 0.77 eV below r²SCAN's, and its conduction-band bottom 0.26 eV above r²SCAN's, whose gap is 2.32 eV with the supercell's settings. These values leave out spin–orbit coupling, which widens the ground state's gap by 0.03 eV. Unless it is said below, a deep level stays put while those edges move, so its depth changes by that edge's shift.", "At the level (0/−1) the hole is localised on a pair of O that were 2.60 Å apart. Its energy is taken from the orbital that it empties, in the distorted cell with that orbital filled, since r²SCAN would spread it out, and moves with the valence-band top from r²SCAN to HSE06. It isn't known whether the defect can turn positive, since no starting structure put a second hole into the first one's distortion.", "At a charge of −1, it has 6 O at 2.08 Å, where Bi had 6 O at 2.11 Å. At a charge of 0 the defect has the localised hole. It is shared by two O, which close from 2.60 to 2.32 Å and hold 46% of its orbital each.", "By these energies the crystal can't form from O₂ at 1000 K and 1 bar (−1.10 eV for O), so, of the growths that its competing phases allow, the one that needs the least of that gas is taken, whether or not it is the best. These energies put the crystal 3 meV per atom above its competing phases of other formulas, which is within the functional's error, so it is taken as level with them, which narrows the chemical potentials' range or fixes them.", "At a charge of 0 the defect can capture an electron from the conduction-band bottom, which frees 1.64 eV. The atoms then move, by 3.2 amu^½ Å in mass-weighted distance, and give 1.36 eV to phonons, so the emission peaks at 0.28 eV. Of that relaxation, 0.35 eV is the correction for the cell's size, mostly for the ions' polarisation beyond it. The motion and its forces are only those within the cell. By the forces that set off that motion, the phonons' mean energy is 55 meV, and so the Huang–Rhys factor is 25. That makes the band 0.64 eV wide at half its height in the cold, and 0.73 eV at 300 K. The two states' parabolas cross 0.01 eV up, which is the classical barrier to capture without light. Any error in HSE06's gap passes into these energies. Stiff modes rule the phonons' mean energy, so the Huang–Rhys factor is a lower bound. By these energies so much of what the capture frees goes to phonons that it would hardly give light, so its peak and width are only for information. The electron is taken from its band's edge, though by this method it first traps itself in this crystal, by 0.37 eV, which would lower the zero-phonon line by as much. In our tests in GaN, this method's emission peaks were 0.15 to 0.9 eV too low.", "At a charge of +1, r²SCAN's own state would be stable. It is left out, since this method can't put a further hole's energy on the same footing as the trapped first one's, so the defect may well turn positive.", "These further numbers aren't settled. A state at a charge of +1 isn't counted, since this method can't put a further, loosely held hole on the same footing as the trapped first one. If it is counted, then by r²SCAN's own states, at +1, 0 and −1, without the trapped one, (+1/0) lies 0.81 eV above the valence-band top.", "By this method a hole also traps itself in the perfect crystal, by 0.76 eV, so no more than the rest of its depth binds it to the defect.", "With the Fermi level less than 0.42 eV below the conduction-band bottom its energy is below zero, so it would form until it had pushed the Fermi level back."]}, "run_times": {"this_property": ["Our DFT code, r²SCAN single point (18 atoms, 48 k-points): 9 s on 4 vCPUs (AMD EPYC).", "Our DFT code, HSE06 single point with band energies (18 atoms, 48 k-points, bands at 1 k-point): 61 s on 16 vCPUs (AMD EPYC).", "Our DFT code, r²SCAN single point with band energies (18 atoms, 75 k-points, bands at 4 k-points): 12 s on 4 vCPUs (AMD EPYC).", "Our DFT code, r²SCAN DFPT Γ-point phonons, permittivity and Born charges with their ground state (18 atoms, 75 k-points, further k-points of its own for the field's response): 55 s on 16 vCPUs (AMD EPYC).", "pydefect, finite-size charge corrections, 18 runs: 2 to 3 s each on 4 vCPUs (AMD EPYC), summing to 38 s.", "Its runs, timed or not, include those on the perfect crystal, and any on an element, but not those behind its hull of competing phases."]}}